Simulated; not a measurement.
{"formula": "HfCo6Ge6", "space_group": "P6/mmm", "property": "surface energy and work function", "of": {"face": "(1 0 -1 1)", "termination": "2 Ge, with 3 Co at 0.33 Å beneath it as cut"}, "method": {"name": "r²SCAN on a slab", "program": "dft", "known_error": "In our r²SCAN tests, work functions were 0.2 eV too low on average and up to 0.7 (37 faces of 16 crystals), and five elements' mean surface energies within 21% of measurement; compounds' are untested."}, "notes": ["The slab has no spin, so any moment that Co would take up at the face is left out.", "The surface stress is rough: in our test on one face of a metal, it went from 0.8 to 1.9 N/m with the mesh and the thickness.", "The slab is bare and stoichiometric. A learned potential (PET-OMat) chose its cut and starting positions, from which r²SCAN relaxed it, with its middle held. A reconstruction may have been missed, and no other thickness was tried.", "The values leave out spin–orbit coupling.", "The remaining notes are on the crystal's structure and ground state.", "r²SCAN puts the magnetic metals Cr, Fe and Co too low in energy beside many of their compounds, so one that has been made can seem unstable, most of all where that element is among its competing phases."], "structure": {"cell": {"a": 5.006, "c": 7.682}, "sites": [["Hf", "1a", 0, 0, 0], ["Co", "6i", 0.5, 0, 0.2499], ["Ge", "2c", "1/3", "2/3", 0], ["Ge", "2d", "1/3", "2/3", 0.5], ["Ge", "2e", 0, 0, 0.34]], "relaxed_in": "r²SCAN", "starting_structure": "a calculated one from the Materials Project", "slab": {"atoms": 39, "thickness_A": 11.3, "surface_cell": {"a": 5.01, "b": 9.17, "gamma": 74.2}}}, "values": {"surface_energy_J_per_m2": 1.65, "work_function_eV": 4.89, "tensile_surface_stress_averaged_over_directions_N_per_m": 3.1, "outer_atoms_move_out_from_slab_middle_A": {"Ge": {"least": -0.11, "greatest": 0.1}}}, "ground_state": {"method": "r²SCAN", "program": "dft", "energy_above_hull_meV_per_atom": 74, "magnetic_order": "none"}, "notes_on_the_results": {"notes": ["The cut breaks 22.6 Co–Ge (2.40 to 2.60 Å), 9.1 Co–Co (2.50 Å), 9.1 Hf–Co (3.15 Å), 4.5 Hf–Ge (2.89 Å) and 2.3 Ge–Ge (2.46 Å) bonds per nm², for the two new faces together.", "Another cut of this face gives 1.72 J/m²."]}, "run_times": {"this_property": ["The learned potential PET-OMat, first guess at the structure, which DFT may not use (13 atoms): 8 s on 4 vCPUs (AMD EPYC).", "The learned potential PET-OMat, screening and relaxations of candidate slabs, 4 runs (at most 112 atoms): from 64 s (1 face) to 3.3 min (12 faces) on 16 vCPUs, summing to 7.5 min.", "r²SCAN relaxation in a fixed cell, 6 runs (cell with vacuum): from 19 s (26 atoms, 64 k-points, 5 steps) to 2.8 min (78 atoms, 16 k-points, 5 steps) on 16 vCPUs (AMD EPYC), summing to 8.2 min.", "r²SCAN single point, 10 runs: from 24 s (26 atoms, 121 k-points, cell with vacuum) to 3.3 min (78 atoms, 36 k-points, cell with vacuum) on 16 vCPUs, summing to 13 min.", "r²SCAN single point (13 atoms, 1,089 k-points): 30 s on 4 vCPUs (AMD EPYC).", "Together these used 7.8 vCPU-hours.", "These runs were for 6 cuts of its faces together."]}}